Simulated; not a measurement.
{"formula": "Cs2YPuSe4", "space_group": "P2/m", "property": "magnetic ordering temperature, exchange couplings and magnons", "method": {"name": "r²SCAN+rVV10 fit to collinear orders' energies, with a classical Monte Carlo", "program": "The DFT code and UppASD 6.0.2", "known_error": "Our tests had too few crystals with such spins to give its error."}, "notes": ["These values belong to the calculated collinear order, which may well not be the real one, and another order would have others.", "The couplings are from the energies of collinear orders, with the relaxed crystal held. 16 runs were made, in cells of up to 32 atoms. The k-meshes have 18 to 48 points.", "The Curie–Weiss temperature is much rougher than an ordering temperature, and can have the wrong sign where couplings compete.", "With the same couplings, quantum spins S would have mean-field and Curie–Weiss temperatures (S + 1)/S times as large as these classical ones.", "The remaining notes are on the crystal's structure and ground state.", "A partly filled 5f shell has several states in r²SCAN, and a calculation can end in one that is up to 0.1 eV per atom above the lowest, with another gap and another ranking of the magnetic orders.", "r²SCAN puts the filled 5f levels of plutonium too high and the empty ones too low, so the real gap may be much wider than r²SCAN's.", "r²SCAN+rVV10 can choose the wrong magnetic order, or give one to a crystal that really has none."], "caution": "Some of these results are doubtful; see the notes after them.", "structure": {"cell": {"a": 7.383, "b": 4.289, "c": 8.656, "beta": 106.56}, "sites": [["Cs", "1a", 0, 0, 0], ["Cs", "1e", 0.5, 0.5, 0], ["Y", "1f", 0, 0.5, 0.5], ["Pu", "1g", 0.5, 0, 0.5], ["Se", "2m", 0.2245, 0, 0.6871], ["Se", "2n", 0.2661, 0.5, 0.312]], "relaxed_in": "r²SCAN+rVV10", "starting_structure": "a calculated one from the Alexandria database"}, "values": {"curie_temperature_K": null}, "ground_state": {"method": "r²SCAN+rVV10", "program": "dft", "energy_above_hull_meV_per_atom": 4, "magnetic_order": "ferromagnetic", "kind_of_order_is_decided_in_this_method": false}, "notes_on_the_results": {"notes": ["The fit is too poor for any of the figures below to be given as a value. Such a misfit comes from couplings of more than two spins, from orbitals that are filled differently in different orders, or from longer couplings than could be fitted.", "They are fitted to E = −Σ J e·e over pairs of unit vectors, so a positive J favours parallel spins. There are 5 couplings, out to 8.7 Å, which take in those of longer bonds. Of the couplings, 3 are too small to tell from none, and taken as none. The fit misses the energies by 0.06 meV per spin, where those energies span 0.72 meV per spin. The spins are Pu 5.0 μB, by the orders' net moments. Spin–orbit coupling is left out, and the functional describes the f moments of Pu badly, so what follows may be far from the truth.", "The chief couplings in meV, each with the first atom's number of such neighbours: Pu–Pu −0.09 (2 at 4.29 Å), +0.12 (4 at 8.54 Å).", "All of one atom's couplings add up to: Pu +0.28 meV.", "Cooled in UppASD, the model ends in a spiral or canted state, 0.19 meV per spin below this order. That gain is 57.5% of the cooled state's energy. In that state the Pu–Pu pairs at 4.29 Å that are parallel in this order have a mean cosine of −1.00.", "In a classical Monte Carlo (UppASD) the cooled state orders at 1.4 K, against 2.5 K in mean field. That state isn't the collinear order that was calculated. In one direction its order has next to no stiffness, since its layers or chains are hardly coupled or since couplings cancel, and a lone layer or chain of such spins never quite orders. So the Monte Carlo's figure is only an estimate: the temperature at which the order spreads across the finite sample that was simulated, or across one of its layers. Whether and where the real crystal orders would depend on its anisotropy and on quantum fluctuations, which are left out. The Curie–Weiss temperature is +1.1 K for these classical spins.", "The remaining notes are on the crystal's structure and ground state.", "The ground state's moments on plutonium are the spins alone, without the orbital moments that spin–orbit coupling brings. The real moments on plutonium, and their order, may be quite different, or they may vanish.", "The magnetic order is undecided, since the lowest states are too close to rank with confidence.", "The gap depends on the order: in r²SCAN+rVV10 and on the same k-points, another state, with opposed spins and no net moment, has a gap that is 0.39 eV wider."]}, "run_times": {"this_property": ["r²SCAN+rVV10 single point, 16 runs (spin-polarised): from 45 s (16 atoms, 36 k-points) to 4.5 min (32 atoms, 18 k-points) on 16 vCPUs (Intel Xeon), summing to 29 min.", "UppASD, classical Heisenberg Monte Carlo temperature scan with the model's ground state (1 spin and 3 couplings per cell, supercells of some thousands of spins): 39 s on 16 vCPUs (AMD EPYC).", "Together these used 8.0 vCPU-hours."]}}